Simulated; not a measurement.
{"material": "Al0.75Sc0.25N with Ca on 18.8% of the cation sites and compensating vacancies on 6.25% of the N sites, stress-free", "series": ["Wurtzites with 9 Ca on cation sites and 3 anion vacancies, in a cell of 48 formula units, stress-free: the host changes", "Al0.75Sc0.25N with 9 X on cation sites and 3 anion vacancies, in a cell of 48 formula units, stress-free: the element X changes", "Al0.75Sc0.25N with 3n Ca on cation sites and n anion vacancies, in a cell of 48 formula units, stress-free: the number n changes"], "method": "Plane-wave PAW DFT in our DFT code, with static nuclei, in a neutral periodic cell of 48 formula units, Al27Sc12Ca9N45. Structures were searched with the learned potential PET-MAD, which also proposed the steps, and relaxed on r²SCAN+rVV10's forces at the k-point (¼, ¼, ¼). Values in r²SCAN, PBEsol and LDA are each relaxed again in that functional, on its own lattice, and HSE06's are single points on the r²SCAN+rVV10 structures. Energies, gaps and charges are taken on four k-points that include Γ, after a search for lower electronic states, which also tries spin in the main method, and in the others if the gap is narrow. A gap is between the last filled and the first empty level there, a defect's included. The smooth cutoff is centred at 570 eV, or 510 eV in HSE06. The cell's size and c/a are free, and it keeps its hexagonal shape. The cations are in one fixed quasi-random arrangement. Coordinations are Hoppe's effective ones, with their weighted bond lengths. The dopants' and vacancies' sites aren't searched again in the reversed state, so it can differ in energy.", "known_errors": ["The checks against measurements give mean differences, for r²SCAN+rVV10 unless another method is named. Our marks were set beforehand. A value's is in brackets, and changes between compositions or stresses have to be within 50% of their size, with 80% going the right way.", "The polarisation, against the remanent one of AlScN, AlBN, AlYN, AlGdN, GaScN and ZnMgO films: 7% off on 15 values (mark 10%); the changes are 37% off; 6 of 6 go the right way. This met our marks.", "The steepest slope of a uniform reversal's energy against its polarisation, in stress-free cells, against alloy films' coercive fields: 4.0 times as large on 9 values (mark 50%). This missed our marks. In clamped AlScN it's 6 times. Films switch by nuclei and moving walls.", "That slope's relative changes, against those of coercive fields: the changes are 39% off; 12 of 14 go the right way. This met our marks.", "Barriers have no measured values. Other dopants weren't checked, nor the effects of vacancies.", "VASP's r²SCAN+rVV10 differs by 1% on 6 barriers (of 228 meV per formula unit on average).", "In undoped crystals, on 24 barriers (of 409 meV per formula unit on average), the differences from the RPA are 3% for r²SCAN+rVV10, 4% for r²SCAN, 8% for PBEsol, 4% for LDA and 2% for HSE06.", "The free path is searched twice, the second time harder, and the lower sound one is kept. ", "Our DFT code warns that the Berry phases' mesh is coarse, but 2×2×4 k-points changed 7 polarisations by 0.2% at most.", "Another quasi-random arrangement of the dopants changed 12 uniform barriers by 4% on average, and 19 meV per formula unit at most."], "doubts": ["Some of these results are doubtful; see the notes after them."], "starting_state": {"r²SCAN+rVV10": {"a_A": 3.491, "c_A": 4.567, "c_over_a": 1.308, "mean_u": 0.4618, "least_and_most_buckling_of_a_column_A": [-0.11, 0.48], "volume_per_cation_site_A3": 24.1, "by_element": {"Al": {"coordination": 3.9, "bond_A": 1.924, "bader_charge_e": 2.48}, "Ca": {"coordination": 4.3, "bond_A": 2.348, "bader_charge_e": 1.43}, "Sc": {"coordination": 4.4, "bond_A": 2.116, "bader_charge_e": 1.88}, "N": {"coordination": 3.6, "bond_A": 1.977, "bader_charge_e": -2.27}}}, "gap_eV": {"r²SCAN+rVV10": 1.53, "HSE06": 2.22}}, "uniform_reversal": {"by the layered hexagonal structure": {"motion": "Each buckled layer flattens, and buckles the other way.", "no_band_to_a_reversed_state": "In r²SCAN+rVV10 the reversed state had 9 of its 24 columns turn back. It ended with a mean buckling of -0.1 Å the reversed way, 13 columns flat, and its atoms 0.25 Å rms sideways from their sites."}}, "notes_on_the_results": {"doubts": ["In PBEsol, the wurtzite phase flattened into the non-polar layered structure. It ended with a mean buckling of 0.14 Å, 14 columns flat, and its atoms 0.23 Å rms sideways from their sites.", "In LDA, the wurtzite phase flattened into the non-polar layered structure. It ended with a mean buckling of 0.12 Å, 14 columns flat, and its atoms 0.23 Å rms sideways from their sites."]}, "run_times": ["one route's r²SCAN+rVV10 relaxations and elastic bands in our DFT code, with starts and steps from PET-MAD (93 atoms): 259 s on 8 vCPUs (Intel Xeon).", "r²SCAN+rVV10 single points in our DFT code, with a search for lower electronic states and Bader charges (93 atoms): 1,348 s on 8 vCPUs (Intel Xeon).", "the phases, bands and saddle relaxed again in r²SCAN, in our DFT code, with steps from PET-MAD (93 atoms): 256 s on 8 vCPUs (AMD EPYC).", "r²SCAN single points in our DFT code, with a search for lower electronic states (93 atoms): 219 s on 8 vCPUs (Intel Xeon).", "the phases, bands and saddle relaxed again in PBEsol, in our DFT code, with steps from PET-MAD (93 atoms): 440 s on 8 vCPUs (Intel Xeon).", "PBEsol single points in our DFT code, with a search for lower electronic states (93 atoms): 65 s on 8 vCPUs (Intel Xeon).", "the phases, bands and saddle relaxed again in LDA, in our DFT code, with steps from PET-MAD (93 atoms): 186 s on 8 vCPUs (Intel Xeon).", "LDA single points in our DFT code, with a search for lower electronic states (93 atoms): 48 s on 8 vCPUs (AMD EPYC 9755).", "HSE06 single points in our DFT code, with a search for lower electronic states (93 atoms): 73 s on one H100."]}